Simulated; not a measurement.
{"formula": "KBaB5O9", "space_group": "P2_1/c", "property": "band gap under pressure", "method": {"name": "r²SCAN, from cells of slightly less and more volume with the shape and atoms relaxed, at 0 K", "program": "dft", "known_error": "In our tests of r²SCAN on nine mostly stiff crystals without moments, the gap's dE/d ln V was on average 1.0 eV from the measured one and its dE/dP 7 meV per GPa, though a soft crystal's error per GPa can be many times that."}, "notes": ["The remaining notes are on the crystal's structure and ground state.", "The gap in r²SCAN is typically 20 to 30% too narrow, by our tests."], "caution": "Some of these results are doubtful; see the notes after them.", "structure": {"cell": {"a": 6.73, "b": 8.36, "c": 14.311, "beta": 92.75}, "sites": [["K", "4e", 0.0136, 0.1425, 0.4024], ["Ba", "4e", 0.4272, 0.5322, 0.7267], ["B", "4e", 0.0388, 0.2085, 0.6796], ["B", "4e", 0.104, 0.5191, 0.3085], ["B", "4e", 0.2956, 0.7276, 0.3977], ["B", "4e", 0.3417, 0.1919, 0.571], ["B", "4e", 0.433, 0.691, 0.0578], ["O", "4e", 0.0576, 0.1178, 0.2064], ["O", "4e", 0.1266, 0.1218, 0.7618], ["O", "4e", 0.1516, 0.1733, 0.5959], ["O", "4e", 0.1666, 0.6665, 0.8413], ["O", "4e", 0.2547, 0.5594, 0.3718], ["O", "4e", 0.2847, 0.7499, 0.4975], ["O", "4e", 0.3801, 0.1586, 0.4792], ["O", "4e", 0.4065, 0.6711, 0.1487], ["O", "4e", 0.4924, 0.2432, 0.6315]], "relaxed_in": "r²SCAN", "starting_structure": "a calculated one from the Materials Project"}, "values": {"gap_slope_with_pressure_meV_per_GPa": null, "gap_slope_with_log_volume_eV": null, "least_direct_gap_slope_with_log_volume_eV": null, "hydrostatic_bulk_modulus_GPa": null}, "ground_state": {"method": "r²SCAN", "program": "dft", "energy_above_hull_meV_per_atom": 0, "band_gap_eV": 5.53, "magnetic_order": "none"}, "notes_on_the_results": {"notes": ["Under pressure the structure rearranges, with atoms moving by up to 0.16 Å, so the numbers that follow may be far off, and don't count as results. With 2% less and more volume (steps of 0.02 in ln V), and the shape and atoms relaxed, the pressure changes by +0.54 and −0.68 GPa, which is a bulk modulus of 30.6 GPa. Each 1% of volume changes a by 0.12%, b by 0.16% and c by 0.70%, and the angles too. The r²SCAN gap changes by +157 meV when squeezed and by −121 meV when stretched. Those make no single slope. The squeezed side alone gives a dE/d ln V of −7.83 eV and the stretched side −6.06, and neither counts as a result. The least direct gap changes by +156 meV when squeezed and by −123 meV when stretched. Those make no single slope. The squeezed side alone gives a dE/d ln V of −7.79 eV and the stretched side −6.15, and neither counts as a result."]}, "run_times": {"this_property": ["r²SCAN relaxation in a fixed cell, 9 runs (64 atoms, 48 k-points): from 62 s (3 steps) to 2.8 min (8 steps) on 16 vCPUs (Intel Xeon), summing to 16 min.", "r²SCAN single point with band energies, 3 runs (64 atoms, bands at 34 k-points): from 27 s (18 k-points) to 45 s (12 k-points) on 16 vCPUs (Intel Xeon), summing to 1.9 min.", "Together these used 4.8 vCPU-hours."]}}